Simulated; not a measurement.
{"material": "NbB on SiGe(110)", "family": "metallic compounds on silicon and germanium", "design": {"semiconductor": "SiGe", "face": "(110)", "contact": "NbB"}, "name": "NbB on SiGe(110)", "semiconductor": "SiGe", "semiconductor_face": "(110)", "contact": "NbB", "contact_structure": "relaxed from COD 1511254", "contact_space_group": "Cmcm", "spin": "none, so any magnetic order is left out", "terminating_element": null, "segregated_element": null, "method": "Periodic cells of alternating semiconductor and contact, each with two interfaces and its own orientation of the contact, which takes the strain. The learned potential PET-MAD chose each cell's endings and arrangement. Our DFT code then relaxed all but the semiconductor's middle in r²SCAN (PAW, 480 eV). A barrier joins r²SCAN's Fermi level to the bulk's HSE06 band edges through the electrostatic potential in that middle, with spin–orbit coupling in the valence edge. It and the interface energy are means of the cell's two interfaces. The interface energy is against the bulk semiconductor and the strained contact, whose strain energy is the learned potential's, at the chemical potentials given, which are in the middle of any range that is left free, and against the pure element for any added atoms. That with no reservoir has each cell at the potentials that favour it least, of those that the two crystals allow. A relaxation has settled once its forces are under 0.12 eV/Å and the next step promises under 0.03 eV, or once they are under 0.35 eV/Å and two steps have gained under 0.03 eV.", "check_against_measurements": {"summary": "This method failed its comparison with measurements on such contacts. Against published barriers of 12 compound contacts on Si and Ge, half of them sputtered nitrides and most with one reading, it was 0.30 eV off (root mean square). The difference between two contacts was 0.36 eV off, which is worse than the 0.26 eV of predicting none, and had the right sign in only 7 of 18 pairs that differ by 0.2 eV or more. Three of the nitrides, including the worst miss, had an amorphous layer at the interface, which the calculation lacks, but it fails without them too. SiGe and interface energies are unchecked. So these values are this method's, and aren't known to be a real contact's.", "properties": {}}, "notes": ["every interface is clean and at 0 K; the search lets the outer 3 to 4 Å of each crystal mix, which for a reactive metal can take up most or all of the contact, as that may be only 11 Å thick", "the search is short and can miss the lowest arrangement, and the barriers have no image lowering or band bending", "the k-mesh is shifted to leave out the zone's centre, so states at a band's very edge aren't sampled; a negative barrier means that the Fermi level lies in the band, and its size is rough", "VASP supplied the band edges' small steps from the k-mesh to the true extrema, and the spin–orbit shift", "SiGe is an ordered crystal, which stands for the alloy with equal parts"], "electron_barrier_eV": 0.58, "hole_barrier_eV": 0.45, "hse06_band_gap_eV": 1.03, "interface_energy_J_per_m2": 1.39, "interface_energy_with_no_reservoir_J_per_m2": 1.87, "values_are": "means over the cells", "cells_without_a_result": 0, "barrier_standard_error_eV": 0.1, "barrier_standard_error_is": "from the 0.14 eV by which such a contact's cells usually scatter", "chemical_potentials_against_the_elements_eV": {"Si": 0.01, "Ge": 0.01, "Nb": -0.85, "B": -0.85}, "cells": [{"contact_face": "(110)", "contact_strains_percent": [1.1, -3.1], "area_angstrom2": 43.5, "formula": "B24Ge21Nb30Si27", "electron_barrier_eV": 0.53, "hole_barrier_eV": 0.5, "interface_energy_J_per_m2": 1.34, "k_mesh": [6, 4, 1], "largest_force_eV_per_angstrom": 0.078, "relaxation_settled": true, "thickest_mixed_layer_angstrom": 0.0, "contact_atoms": 54, "contact_atoms_over_3.6_angstrom_from_the_semiconductors": 41, "structure_from_the_learned_potential": {"lattice_angstrom": [[0.0, 5.545, 0.0], [-7.841, 0.0, 0.0], [-1.348, -0.951, 36.988]], "species": ["Nb", "Nb", "Nb", "B", "B", "B", "B", "B", "B", "Nb", "Nb", "Nb", "Nb", "Nb", "Nb", "Si", "Si", "Si", "Si", "Si", "Ge", "Ge", "Si", "Ge", "Si", "Si", "Si", "Ge", "Ge", "Si", "Si", "Ge", "Ge", "Si", "Si", "Ge", "Ge", "Si", "Si", "Ge", "Ge", "Si", "Si", "Ge", "Ge", "Si", "Si", "Ge", "Ge", "Si", "Si", "Ge", "Ge", "Si", "Ge", "Si", "Ge", "Ge", "Si", "Si", "Si", "Ge", "Si", "Nb", "Nb", "Nb", "Nb", "Nb", "Nb", "B", "B", "B", "B", "B", "B", "Nb", "Nb", "Nb", "Nb", "Nb", "Nb", "B", "B", "B", "B", "B", "B", "Nb", "Nb", "Nb", "Nb", "Nb", "Nb", "B", "B", "B", "B", "B", "B", "Nb", "Nb", "Nb"], "cartesian_positions_angstrom": [[-3.187, 0.736, -14.908], [-5.806, 4.434, -14.904], [-0.573, 2.58, -14.897], [-4.452, 2.53, -13.989], [-1.837, 4.383, -13.993], [-7.075, 0.684, -13.982], [-2.609, 2.672, -13.62], [-7.826, 4.521, -13.613], [-5.214, 0.824, -13.611], [-3.85, 4.472, -12.76], [-1.246, 0.761, -12.766], [-6.46, 2.626, -12.756], [-1.258, 3.522, -11.853], [-3.84, 1.644, -11.836], [-6.479, 5.373, -11.822], [-7.7, 1.795, -10.633], [-5.088, 3.647, -10.644], [-2.932, 5.03, -10.366], [-0.519, 5.12, -9.949], [-5.504, 1.427, -9.856], [-2.117, 1.789, -9.812], [-3.859, 4.254, -7.979], [-5.821, 2.802, -7.946], [-7.851, 4.129, -7.805], [-1.994, 2.795, -7.668], [-3.95, -0.006, -5.922], [0.038, 0.007, -5.885], [-5.865, 1.436, -5.915], [-1.969, 1.323, -5.824], [-1.96, 2.772, -3.921], [-5.881, 2.772, -3.921], [-3.921, 4.158, -3.921], [0.0, 4.158, -3.921], [0.0, 0.0, -1.96], [-3.921, 0.0, -1.96], [-1.96, 1.386, -1.96], [-5.881, 1.386, -1.96], [-5.881, 2.772, 0.0], [-1.96, 2.772, 0.0], [0.0, 4.158, 0.0], [-3.921, 4.158, 0.0], [-3.921, 0.0, 1.96], [0.0, 0.0, 1.96], [-5.881, 1.386, 1.96], [-1.96, 1.386, 1.96], [-1.96, 2.772, 3.921], [-5.881, 2.772, 3.921], [-3.921, 4.158, 3.921], [0.0, 4.158, 3.921], [-0.029, -0.008, 5.917], [-3.893, -0.002, 5.894], [-1.951, 1.42, 5.899], [-5.892, 1.326, 5.828], [-5.92, 2.798, 7.673], [-3.936, 4.127, 7.829], [-1.903, 2.779, 7.925], [-7.79, 4.258, 7.986], [-6.09, 1.804, 9.826], [-1.65, 1.409, 9.86], [-4.478, 5.103, 9.983], [-6.898, 5.031, 10.386], [-1.271, 3.656, 10.649], [-3.846, 1.783, 10.685], [-7.811, 1.636, 11.87], [-2.626, 5.382, 11.892], [-5.245, 3.52, 11.904], [-2.565, 2.565, 12.812], [-5.198, 0.716, 12.828], [-7.793, 4.41, 12.809], [-1.228, 0.653, 13.652], [-3.843, 4.34, 13.661], [-6.47, 2.499, 13.666], [-1.983, 4.494, 14.031], [-7.214, 0.799, 14.034], [-4.6, 2.639, 14.038], [-3.257, 0.743, 14.947], [-0.644, 2.589, 14.954], [-5.867, 4.44, 14.957], [-5.845, 1.632, 15.858], [-3.229, 3.483, 15.854], [-0.618, 5.331, 15.856], [-4.497, 5.274, 16.786], [-1.884, 1.578, 16.787], [-7.113, 3.426, 16.788], [-2.639, 5.416, 17.148], [-7.867, 1.721, 17.149], [-5.252, 3.568, 17.15], [-1.295, 3.518, 18.073], [-6.523, 5.366, 18.073], [-3.909, 1.67, 18.073], [-6.495, 2.555, 18.967], [-3.881, 4.403, 18.965], [-1.267, 0.706, 18.965], [-5.151, 0.653, 19.887], [-2.536, 2.501, 19.888], [-7.764, 4.35, 19.889], [-3.29, 0.796, 20.249], [-0.678, 2.644, 20.251], [-5.906, 4.492, 20.25], [-1.945, 4.44, 21.18], [-7.173, 0.742, 21.185], [-4.56, 2.59, 21.178]]}, "structure_relaxed_in_r2scan": {"lattice_angstrom": [[0.0, 5.545, 0.0], [-7.841, 0.0, 0.0], [-1.37, -0.908, 37.039]], "species": ["Nb", "Nb", "Nb", "B", "B", "B", "B", "B", "B", "Nb", "Nb", "Nb", "Nb", "Nb", "Nb", "Si", "Si", "Si", "Si", "Si", "Ge", "Ge", "Si", "Ge", "Si", "Si", "Si", "Ge", "Ge", "Si", "Si", "Ge", "Ge", "Si", "Si", "Ge", "Ge", "Si", "Si", "Ge", "Ge", "Si", "Si", "Ge", "Ge", "Si", "Si", "Ge", "Ge", "Si", "Si", "Ge", "Ge", "Si", "Ge", "Si", "Ge", "Ge", "Si", "Si", "Si", "Ge", "Si", "Nb", "Nb", "Nb", "Nb", "Nb", "Nb", "B", "B", "B", "B", "B", "B", "Nb", "Nb", "Nb", "Nb", "Nb", "Nb", "B", "B", "B", "B", "B", "B", "Nb", "Nb", "Nb", "Nb", "Nb", "Nb", "B", "B", "B", "B", "B", "B", "Nb", "Nb", "Nb"], "cartesian_positions_angstrom": [[-3.164, 0.705, -14.934], [-5.787, 4.411, -14.941], [-0.553, 2.553, -14.932], [-4.422, 2.498, -14.047], [-1.812, 4.354, -14.052], [-7.049, 0.662, -14.051], [-2.597, 2.656, -13.657], [-7.816, 4.507, -13.653], [-5.203, 0.814, -13.657], [-3.843, 4.459, -12.82], [-1.237, 0.752, -12.832], [-6.446, 2.629, -12.853], [-1.265, 3.5, -11.878], [-3.837, 1.646, -11.825], [-6.478, 5.377, -11.842], [-7.649, 1.822, -10.663], [-5.139, 3.624, -10.665], [-2.935, 4.986, -10.38], [-0.491, 5.063, -9.968], [-5.482, 1.397, -9.791], [-2.084, 1.763, -9.816], [-3.871, 4.257, -7.988], [-5.83, 2.786, -7.892], [-7.864, 4.134, -7.796], [-2.002, 2.793, -7.666], [-3.943, -0.007, -5.919], [0.026, 0.011, -5.875], [-5.869, 1.418, -5.889], [-1.975, 1.329, -5.82], [-1.96, 2.772, -3.921], [-5.881, 2.772, -3.921], [-3.921, 4.158, -3.921], [0.0, 4.158, -3.921], [0.0, 0.0, -1.96], [-3.921, 0.0, -1.96], [-1.96, 1.386, -1.96], [-5.881, 1.386, -1.96], [-5.881, 2.772, 0.0], [-1.96, 2.772, 0.0], [0.0, 4.158, 0.0], [-3.921, 4.158, 0.0], [-3.921, 0.0, 1.96], [0.0, 0.0, 1.96], [-5.881, 1.386, 1.96], [-1.96, 1.386, 1.96], [-1.96, 2.772, 3.921], [-5.881, 2.772, 3.921], [-3.921, 4.158, 3.921], [0.0, 4.158, 3.921], [-0.028, -0.011, 5.919], [-3.902, 0.002, 5.88], [-1.958, 1.409, 5.881], [-5.9, 1.326, 5.823], [-5.928, 2.785, 7.675], [-3.948, 4.127, 7.809], [-1.921, 2.76, 7.883], [-7.8, 4.244, 7.982], [-6.032, 1.78, 9.84], [-1.604, 1.327, 9.775], [-4.443, 5.06, 9.986], [-6.868, 5.006, 10.4], [-1.282, 3.621, 10.628], [-3.759, 1.821, 10.686], [-7.787, 1.617, 11.84], [-2.594, 5.374, 11.886], [-5.211, 3.496, 11.915], [-2.533, 2.569, 12.885], [-5.167, 0.709, 12.851], [-7.777, 4.41, 12.851], [-1.208, 0.652, 13.681], [-3.828, 4.353, 13.681], [-6.453, 2.494, 13.694], [-1.977, 4.518, 14.079], [-7.2, 0.809, 14.07], [-4.596, 2.648, 14.084], [-3.254, 0.759, 14.956], [-0.632, 2.599, 14.962], [-5.859, 4.447, 14.966], [-5.832, 1.64, 15.905], [-3.219, 3.493, 15.902], [-0.606, 5.342, 15.894], [-4.487, 5.281, 16.791], [-1.877, 1.586, 16.793], [-7.102, 3.433, 16.793], [-2.631, 5.432, 17.172], [-7.857, 1.733, 17.175], [-5.242, 3.578, 17.176], [-1.29, 3.525, 18.07], [-6.518, 5.372, 18.072], [-3.909, 1.674, 18.074], [-6.495, 2.576, 18.997], [-3.878, 4.424, 18.997], [-1.264, 0.726, 18.995], [-5.15, 0.67, 19.895], [-2.534, 2.519, 19.893], [-7.766, 4.372, 19.891], [-3.291, 0.817, 20.274], [-0.68, 2.666, 20.278], [-5.904, 4.515, 20.274], [-1.948, 4.456, 21.163], [-7.172, 0.763, 21.164], [-4.558, 2.607, 21.174]]}}, {"contact_face": "(010)", "contact_strains_percent": [2.9, 1.1], "area_angstrom2": 65.2, "formula": "B36Ge40Nb36Si39", "electron_barrier_eV": 0.63, "hole_barrier_eV": 0.4, "interface_energy_J_per_m2": 1.45, "k_mesh": [4, 4, 1], "largest_force_eV_per_angstrom": 0.046, "relaxation_settled": true, "thickest_mixed_layer_angstrom": 0.0, "contact_atoms": 72, "contact_atoms_over_3.6_angstrom_from_the_semiconductors": 38, "structure_from_the_learned_potential": {"lattice_angstrom": [[3.921, 5.545, 0.0], [-7.841, 5.545, 0.0], [-1.886, 0.112, 38.492]], "species": ["Nb", "Nb", "Nb", "Nb", "Nb", "Nb", "B", "B", "B", "B", "B", "B", "B", "B", "B", "B", "B", "B", "Nb", "Nb", "Nb", "Nb", "Nb", "Nb", "Si", "Si", "Si", "Ge", "Ge", "Ge", "Ge", "Ge", "Ge", "Si", "Si", "Si", "Si", "Ge", "Si", "Ge", "Si", "Ge", "Si", "Si", "Si", "Ge", "Ge", "Ge", "Si", "Si", "Si", "Ge", "Ge", "Ge", "Si", "Si", "Si", "Ge", "Ge", "Ge", "Si", "Si", "Si", "Ge", "Ge", "Ge", "Si", "Si", "Si", "Ge", "Ge", "Ge", "Si", "Si", "Si", "Ge", "Ge", "Ge", "Si", "Si", "Si", "Ge", "Ge", "Ge", "Ge", "Si", "Ge", "Ge", "Si", "Si", "Ge", "Si", "Si", "Si", "Ge", "Ge", "Ge", "Ge", "Ge", "Ge", "Si", "Si", "Si", "Nb", "Nb", "Nb", "Nb", "Nb", "Nb", "B", "B", "B", "B", "B", "B", "B", "B", "B", "B", "B", "B", "Nb", "Nb", "Nb", "Nb", "Nb", "Nb", "Nb", "Nb", "Nb", "Nb", "Nb", "Nb", "B", "B", "B", "B", "B", "B", "B", "B", "B", "B", "B", "B", "Nb", "Nb", "Nb", "Nb", "Nb", "Nb"], "cartesian_positions_angstrom": [[-3.606, 5.227, -16.086], [-1.643, 8.005, -16.083], [-6.225, 7.076, -16.08], [-4.264, 9.845, -16.077], [-0.994, 3.382, -16.071], [0.964, 6.154, -16.07], [-3.935, 7.539, -15.346], [-0.674, 1.059, -15.329], [-1.314, 5.699, -15.328], [-5.897, 4.761, -15.33], [-3.283, 2.927, -15.324], [1.286, 3.836, -15.32], [-2.622, 6.618, -14.404], [-7.209, 5.686, -14.407], [-0.016, 4.777, -14.396], [-1.973, 1.992, -14.389], [-4.587, 3.85, -14.396], [-5.241, 8.452, -14.38], [-4.901, 6.15, -13.584], [0.307, 2.427, -13.55], [-2.959, 8.907, -13.552], [-2.295, 4.327, -13.542], [2.261, 5.197, -13.546], [-0.331, 7.112, -13.538], [-2.618, 6.676, -12.238], [-1.984, 2.027, -12.21], [-5.269, 8.346, -12.131], [-7.199, 5.584, -12.115], [0.006, 4.675, -12.056], [-4.502, 3.941, -11.882], [1.947, 6.98, -9.834], [-2.076, 6.658, -9.818], [-5.688, 7.181, -9.803], [0.026, 5.503, -9.787], [-4.089, 5.345, -9.784], [0.146, 0.311, -9.754], [-2.035, 8.217, -7.923], [-3.833, 9.809, -7.899], [-1.973, 2.788, -7.858], [0.016, 4.141, -7.827], [-5.785, 8.439, -7.802], [-4.004, 4.051, -7.804], [-3.949, 5.509, -5.886], [-7.801, 5.578, -5.886], [-0.005, 5.554, -5.885], [-1.995, 6.906, -5.898], [-5.845, 6.969, -5.888], [1.972, 6.931, -5.895], [-1.96, 8.317, -3.921], [-5.881, 8.317, -3.921], [-1.96, 2.772, -3.921], [-3.921, 4.158, -3.921], [-3.921, 9.703, -3.921], [0.0, 4.158, -3.921], [-3.921, 5.545, -1.96], [0.0, 0.0, -1.96], [0.0, 5.545, -1.96], [-1.96, 6.931, -1.96], [-5.881, 6.931, -1.96], [1.96, 6.931, -1.96], [-1.96, 8.317, 0.0], [-5.881, 8.317, 0.0], [-1.96, 2.772, 0.0], [-3.921, 4.158, 0.0], [-3.921, 9.703, 0.0], [0.0, 4.158, 0.0], [-3.921, 5.545, 1.96], [-7.841, 5.545, 1.96], [0.0, 5.545, 1.96], [-1.96, 6.931, 1.96], [-5.881, 6.931, 1.96], [1.96, 6.931, 1.96], [-1.96, 8.317, 3.921], [1.96, 2.772, 3.921], [-1.96, 2.772, 3.921], [-3.921, 4.158, 3.921], [-3.921, 9.703, 3.921], [0.0, 4.158, 3.921], [-3.908, 5.579, 5.857], [-7.842, 5.543, 5.904], [-0.024, 5.502, 5.905], [-1.943, 6.955, 5.886], [-5.877, 6.944, 5.91], [1.934, 6.893, 5.869], [-0.046, 4.046, 7.843], [-1.918, 8.401, 7.82], [-3.883, 4.241, 7.819], [-3.925, 9.726, 7.904], [-2.033, 2.692, 7.847], [-5.864, 8.294, 7.926], [-1.841, 7.034, 9.759], [-0.124, 5.364, 9.825], [-3.916, 11.142, 9.882], [-3.791, 5.633, 9.847], [1.813, 6.816, 9.854], [-5.843, 6.957, 9.951], [-3.014, 3.575, 11.04], [-0.451, 4.07, 11.993], [-1.398, 8.345, 11.993], [-3.878, 10.375, 12.195], [-5.822, 7.643, 12.348], [-3.241, 5.843, 12.434], [1.389, 6.688, 12.441], [-2.863, 3.497, 13.699], [-0.254, 1.684, 13.706], [-0.916, 6.255, 13.722], [-3.542, 8.114, 13.712], [-5.508, 5.326, 13.718], [1.69, 4.404, 13.72], [-1.231, 8.578, 14.558], [-3.211, 5.8, 14.566], [-5.814, 7.642, 14.56], [-3.87, 10.436, 14.565], [1.37, 6.727, 14.572], [-0.601, 3.957, 14.578], [-2.555, 9.494, 15.487], [0.059, 7.654, 15.503], [2.679, 5.805, 15.5], [0.713, 3.033, 15.505], [-1.898, 4.875, 15.511], [-4.517, 6.723, 15.507], [-6.801, 6.263, 16.241], [-2.224, 7.192, 16.249], [-4.186, 4.414, 16.25], [-4.838, 9.038, 16.248], [-1.571, 2.567, 16.255], [0.389, 5.339, 16.257], [2.675, 5.803, 18.083], [0.715, 3.031, 18.084], [0.06, 7.65, 18.085], [-1.898, 4.88, 18.086], [-2.552, 9.5, 18.08], [-4.513, 6.727, 18.081], [0.388, 5.34, 18.82], [-1.573, 2.568, 18.819], [-2.226, 7.188, 18.816], [-4.187, 4.416, 18.817], [-4.84, 9.036, 18.814], [-6.8, 6.264, 18.814], [1.694, 4.416, 19.846], [-0.266, 1.643, 19.845], [-0.919, 6.264, 19.848], [-2.879, 3.492, 19.848], [-3.532, 8.113, 19.843], [-5.493, 5.34, 19.842], [-0.593, 3.954, 20.584], [1.367, 6.726, 20.584], [-3.205, 5.803, 20.581], [-1.245, 8.574, 20.582], [-5.82, 7.65, 20.578], [-3.859, 10.423, 20.579]]}, "structure_relaxed_in_r2scan": {"lattice_angstrom": [[3.921, 5.545, 0.0], [-7.841, 5.545, 0.0], [-1.799, 0.227, 38.443]], "species": ["Nb", "Nb", "Nb", "Nb", "Nb", "Nb", "B", "B", "B", "B", "B", "B", "B", "B", "B", "B", "B", "B", "Nb", "Nb", "Nb", "Nb", "Nb", "Nb", "Si", "Si", "Si", "Ge", "Ge", "Ge", "Ge", "Ge", "Ge", "Si", "Si", "Si", "Si", "Ge", "Si", "Ge", "Si", "Ge", "Si", "Si", "Si", "Ge", "Ge", "Ge", "Si", "Si", "Si", "Ge", "Ge", "Ge", "Si", "Si", "Si", "Ge", "Ge", "Ge", "Si", "Si", "Si", "Ge", "Ge", "Ge", "Si", "Si", "Si", "Ge", "Ge", "Ge", "Si", "Si", "Si", "Ge", "Ge", "Ge", "Si", "Si", "Si", "Ge", "Ge", "Ge", "Ge", "Si", "Ge", "Ge", "Si", "Si", "Ge", "Si", "Si", "Si", "Ge", "Ge", "Ge", "Ge", "Ge", "Ge", "Si", "Si", "Si", "Nb", "Nb", "Nb", "Nb", "Nb", "Nb", "B", "B", "B", "B", "B", "B", "B", "B", "B", "B", "B", "B", "Nb", "Nb", "Nb", "Nb", "Nb", "Nb", "Nb", "Nb", "Nb", "Nb", "Nb", "Nb", "B", "B", "B", "B", "B", "B", "B", "B", "B", "B", "B", "B", "Nb", "Nb", "Nb", "Nb", "Nb", "Nb"], "cartesian_positions_angstrom": [[-3.605, 5.235, -16.042], [-1.648, 7.998, -16.035], [-6.223, 7.078, -16.047], [-4.262, 9.85, -16.036], [-0.997, 3.38, -16.033], [0.966, 6.161, -16.025], [-3.939, 7.542, -15.306], [-0.673, 1.063, -15.291], [-1.315, 5.697, -15.291], [-5.893, 4.765, -15.286], [-3.284, 2.929, -15.285], [1.289, 3.84, -15.284], [-2.633, 6.62, -14.363], [-7.201, 5.693, -14.381], [-0.016, 4.771, -14.361], [-1.976, 1.997, -14.344], [-4.588, 3.853, -14.357], [-5.243, 8.459, -14.338], [-4.903, 6.17, -13.54], [0.301, 2.43, -13.521], [-2.959, 8.908, -13.505], [-2.296, 4.331, -13.516], [2.268, 5.2, -13.514], [-0.341, 7.114, -13.497], [-2.611, 6.676, -12.184], [-1.981, 2.046, -12.144], [-5.299, 8.387, -12.058], [-7.206, 5.585, -12.074], [0.016, 4.657, -12.005], [-4.551, 3.924, -11.863], [1.945, 6.975, -9.797], [-2.085, 6.643, -9.802], [-5.673, 7.221, -9.8], [0.028, 5.501, -9.753], [-4.103, 5.311, -9.779], [0.157, 0.321, -9.736], [-2.044, 8.202, -7.904], [-3.82, 9.815, -7.885], [-1.978, 2.792, -7.839], [0.017, 4.128, -7.815], [-5.776, 8.441, -7.786], [-4.015, 4.041, -7.794], [-3.953, 5.502, -5.879], [-7.797, 5.586, -5.882], [-0.006, 5.548, -5.884], [-1.999, 6.895, -5.891], [-5.839, 6.972, -5.879], [1.967, 6.931, -5.892], [-1.96, 8.317, -3.921], [-5.881, 8.317, -3.921], [-1.96, 2.772, -3.921], [-3.921, 4.158, -3.921], [-3.921, 9.703, -3.921], [0.0, 4.158, -3.921], [-3.921, 5.545, -1.96], [0.0, 0.0, -1.96], [0.0, 5.545, -1.96], [-1.96, 6.931, -1.96], [-5.881, 6.931, -1.96], [1.96, 6.931, -1.96], [-1.96, 8.317, 0.0], [-5.881, 8.317, 0.0], [-1.96, 2.772, 0.0], [-3.921, 4.158, 0.0], [-3.921, 9.703, 0.0], [0.0, 4.158, 0.0], [-3.921, 5.545, 1.96], [-7.841, 5.545, 1.96], [0.0, 5.545, 1.96], [-1.96, 6.931, 1.96], [-5.881, 6.931, 1.96], [1.96, 6.931, 1.96], [-1.96, 8.317, 3.921], [1.96, 2.772, 3.921], [-1.96, 2.772, 3.921], [-3.921, 4.158, 3.921], [-3.921, 9.703, 3.921], [0.0, 4.158, 3.921], [-3.953, 5.52, 5.851], [-7.86, 5.524, 5.916], [-0.052, 5.471, 5.909], [-1.991, 6.884, 5.825], [-5.896, 6.924, 5.899], [1.907, 6.872, 5.903], [-0.1, 3.983, 7.83], [-2.009, 8.26, 7.75], [-3.974, 4.078, 7.75], [-3.935, 9.681, 7.896], [-2.076, 2.619, 7.926], [-5.899, 8.298, 7.876], [-2.0, 6.725, 9.558], [-0.141, 5.22, 9.842], [-3.934, 11.1, 9.864], [-4.03, 5.51, 9.637], [1.778, 6.687, 9.908], [-5.918, 7.003, 9.897], [-3.923, 3.918, 11.414], [-0.402, 4.11, 12.097], [-2.005, 8.049, 11.59], [-3.72, 10.485, 12.202], [-5.786, 7.798, 12.281], [-3.117, 5.971, 12.465], [1.429, 6.929, 12.338], [-2.718, 3.64, 13.705], [-0.196, 1.797, 13.7], [-0.815, 6.41, 13.692], [-3.49, 8.252, 13.707], [-5.404, 5.479, 13.693], [1.81, 4.557, 13.712], [-1.145, 8.712, 14.544], [-3.11, 5.941, 14.567], [-5.74, 7.775, 14.549], [-3.777, 10.566, 14.584], [1.461, 6.861, 14.565], [-0.492, 4.097, 14.576], [-2.459, 9.632, 15.484], [0.154, 7.792, 15.49], [2.763, 5.936, 15.504], [0.804, 3.161, 15.493], [-1.787, 5.012, 15.509], [-4.442, 6.854, 15.502], [-6.716, 6.397, 16.245], [-2.134, 7.325, 16.241], [-4.094, 4.545, 16.24], [-4.752, 9.166, 16.249], [-1.485, 2.687, 16.26], [0.485, 5.476, 16.242], [2.76, 5.922, 18.078], [0.802, 3.15, 18.077], [0.149, 7.771, 18.081], [-1.815, 5.0, 18.08], [-2.466, 9.621, 18.081], [-4.428, 6.847, 18.075], [0.474, 5.46, 18.814], [-1.488, 2.686, 18.817], [-2.142, 7.308, 18.809], [-4.098, 4.536, 18.81], [-4.754, 9.156, 18.814], [-6.715, 6.385, 18.812], [1.779, 4.536, 19.84], [-0.182, 1.76, 19.837], [-0.832, 6.383, 19.839], [-2.794, 3.608, 19.84], [-3.449, 8.232, 19.835], [-5.41, 5.462, 19.836], [-0.51, 4.073, 20.572], [1.451, 6.842, 20.574], [-3.122, 5.924, 20.568], [-1.16, 8.693, 20.565], [-5.736, 7.768, 20.571], [-3.774, 10.542, 20.568]]}}], "notes_on_the_results": {"notes": ["the search could add or remove atoms at the chemical potentials given, as if from a reservoir, and the interface energy includes what that gained; had the two crystals been their only source, with pure elements left over, the same cells would give 1.87 J/m², or less if those elements reacted in turn"]}, "run_times": ["structure search with the learned potential PET-MAD, 8 runs (102 to 214 atoms): 597 to 1,101 s each on 16 vCPUs (AMD EPYC, Intel Xeon).", "r²SCAN relaxation in our DFT code, 2 runs (102 to 151 atoms): 73 to 227 s each on 16 vCPUs (AMD EPYC, Intel Xeon).", "r²SCAN single point in our DFT code (102 atoms): 258 s on 16 vCPUs (AMD EPYC).", "r²SCAN single point in our DFT code (151 atoms): 168 s on 16 vCPUs (AMD EPYC)."]}